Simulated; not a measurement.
{"formula": "AgGaSeS", "space_group": "Cc", "property": "Seebeck coefficient against doping and temperature", "of": {"carriers": "holes"}, "method": {"name": "Boltzmann equation at a constant relaxation time, on HSE06's bands with spin–orbit coupling, as our own script fitted them to its levels and r²SCAN's", "program": "The DFT code and BoltzTraP2 26.3.1", "known_error": "In our only tests with gaps over 1 eV in r²SCAN, on three oxides and TiCoSb, whose gaps reach 2.2 eV, it fell short of all 14 measured coefficients, typically by a third."}, "notes": ["BoltzTraP2 interpolated the bands from 513 k-points that symmetry leaves distinct, and misses further points near the edges by about 1 meV.", "Each mass is that of one parabolic band with as many holes and the same conductivity or Seebeck coefficient.", "The values without an axis are for grains of all orientations side by side. In so low a symmetry the axes are the conductivity's principal ones, which are found anew at each doping and temperature.", "While one sign of carrier conducts, the coefficient depends on how the relaxation time changes with energy, and not on its length. The second set of values has scattering in proportion to the density of states, which in doped crystals missed measurements by more, nearly always falling short, and sometimes had the wrong sign.", "Doping only moves the Fermi level in the static crystal's bands, which is crude at 10²¹ per cm³. Phonon drag and polarons are left out, and whether the crystal can be so doped or so heated isn't calculated.", "The remaining notes are on the crystal's structure and ground state.", "r²SCAN puts Cu's and Ag's filled d levels too high, so such a compound's gap is typically 0.6 to 1.1 eV too narrow, and can close."], "structure": {"cell": {"a": 8.315, "b": 8.338, "c": 6.71, "beta": 127.41}, "sites": [["Ag", "4a", 0, 0.1449, 0], ["Ga", "4a", 0.0147, 0.3787, 0.5024], ["Se", "4a", 0.1504, 0.1361, 0.746], ["S", "4a", 0.1206, 0.3995, 0.2571]], "relaxed_in": "r²SCAN", "starting_structure": "a calculated one from the Materials Project"}, "values": {"net_doping_per_cm3": [1e+18, 1e+19, 1e+20, 1e+21], "seebeck_coefficient_microvolt_per_K": {"300 K": [460, 270, 129, 71], "600 K": [617, 421, 244, 123], "900 K": [710, 512, 322, 160]}, "seebeck_coefficient_with_scattering_by_density_of_states_microvolt_per_K": {"300 K": [375, 184, 40, -5], "600 K": [493, 297, 118, 14], "900 K": [578, 380, 190, 49]}, "seebeck_coefficient_by_axis_microvolt_per_K": {"best conducting": {"300 K": [446, 256, 114, 49], "600 K": [588, 392, 215, 97], "900 K": [678, 480, 290, 138]}, "second": {"300 K": [488, 297, 148, 74], "600 K": [642, 446, 264, 127], "900 K": [725, 527, 335, 165]}, "third": {"300 K": [474, 283, 146, 100], "600 K": [659, 463, 288, 153], "900 K": [751, 553, 360, 184]}}, "conductivity_over_relaxation_time_1e18_per_ohm_m_s": {"300 K": [0.046, 0.44, 3.6, 23], "600 K": [0.032, 0.31, 2.9, 20], "900 K": [0.023, 0.23, 2.2, 17]}, "conductivity_over_relaxation_time_by_axis_1e18_per_ohm_m_s": {"best conducting": {"300 K": [0.085, 0.81, 6.1, 28], "600 K": [0.05, 0.49, 4.3, 24], "900 K": [0.031, 0.31, 2.9, 20]}, "second": {"300 K": [0.03, 0.3, 2.9, 23], "600 K": [0.026, 0.26, 2.5, 20], "900 K": [0.021, 0.21, 2.0, 17]}, "third": {"300 K": [0.022, 0.22, 1.8, 18], "600 K": [0.019, 0.19, 1.8, 17], "900 K": [0.017, 0.17, 1.7, 15]}}, "fermi_level_below_the_valence_band_top_eV": {"300 K": [-0.07, -0.01, 0.08, 0.23], "600 K": [-0.22, -0.1, 0.03, 0.2], "900 K": [-0.42, -0.24, -0.06, 0.16]}, "conductivity_mass_in_electron_masses": {"300 K": [0.62, 0.64, 0.78, 1.2], "600 K": [0.89, 0.9, 0.99, 1.4], "900 K": [1.2, 1.2, 1.3, 1.6]}, "seebeck_mass_in_electron_masses": {"300 K": [0.77, 0.8, 1.1, 2.4], "600 K": [1.3, 1.3, 1.5, 2.3], "900 K": [1.8, 1.8, 1.9, 2.2]}, "highest_power_factor_over_relaxation_time_1e10_W_per_m_K2_s": {"300 K": 12, "600 K": 31, "900 K": 45}, "doping_at_that_power_factor_per_cm3": {"300 K": 1e+21, "600 K": 1e+21, "900 K": 1e+21}, "seebeck_coefficient_at_that_power_factor_microvolt_per_K": {"300 K": 71, "600 K": 123, "900 K": 160}, "with_a_coefficient_of_at_least_100_microvolt_per_K": {"highest_power_factor_over_relaxation_time_1e10_W_per_m_K2_s": {"300 K": 7.4}, "doping_at_that_power_factor_per_cm3": {"300 K": 2e+20}, "seebeck_coefficient_at_that_power_factor_microvolt_per_K": {"300 K": 101}}, "gap_of_these_bands_eV": 1.78}, "ground_state": {"method": "r²SCAN", "program": "dft", "energy_above_hull_meV_per_atom": 3, "magnetic_order": "none"}, "notes_on_the_results": {"notes": ["The bands are r²SCAN's, corrected by a fit to HSE06's own levels at 40 k-points. Near the edges the fit misses a point that is left out of it by about 4 meV, on average.", "The bands have a gap of 1.78 eV, against a gap of 1.18 eV in r²SCAN with spin–orbit coupling.", "Within 0.3 eV of their top, the valence bands have maxima at Γ (one valley) and at Γ (one valley, 0.27 eV lower).", "The highest power factor is sought among the dopings of 10¹⁷ to 10²¹ per cm³ that give the coefficient the carriers' own sign, and leave the Fermi level within 0.5 eV of the gap. At 300, 600 and 900 K it is still rising at one of those limits. At 300 K its coefficient is under 100 μV/K in size, so the carriers' own conduction of heat would leave a poor thermoelectric."]}, "run_times": {"this_property": ["r²SCAN+SOC single point with band energies, 8 runs (8 atoms, 60 k-points): from 10 s (bands at 10 k-points) to 33 s (bands at 101 k-points) on 16 vCPUs (AMD EPYC), summing to 2.9 min.", "Gaussian-process model of a hybrid's correction to the bands, 3 runs: 3 s each on 4 vCPUs (AMD EPYC), summing to 9 s.", "HSE06+SOC single point with band energies, 2 runs (8 atoms, 3×3×3 k-mesh, light settings): 1.7 min (bands at 12 k-points) and 2.1 min (bands at 18 k-points) on 16 vCPUs (AMD EPYC).", "BoltzTraP2, band interpolation and Boltzmann transport (8 atoms, 10 bands, 513 irreducible k-points): 24 s on 4 vCPUs (AMD EPYC).", "BoltzTraP2, band interpolation and search for valleys (8 atoms, 10 bands, 513 irreducible k-points): 23 s on 4 vCPUs (AMD EPYC).", "Together these used 1.9 vCPU-hours."]}}